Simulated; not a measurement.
{"formula": "In7SnBi5", "space_group": "Cm", "property": "Bader charges", "method": {"name": "r²SCAN+rVV10, with Bader's analysis of the density", "program": "our DFT code", "known_error": "In our tests on over 100 crystals, our DFT code's and VASP's mean charges of an element differed by 0.01 e in the median, and by about 0.3 e at most, in perchlorates, where our DFT code's match a calculation with all the electrons."}, "notes": ["Sites are numbered by element in the order of the structure's list, and are given only where an element's atoms differ by 0.05 e or more.", "A Bader charge is not an oxidation state: in a salt it's usually smaller, and in an alloy it also counts how the atoms share the space.", "Our own script averages the atoms' charges, and gives any maximum of the density on a bond between two like atoms of a non-metal or metalloid to those atoms.", "Electrons between the atoms, as in an electride, count as an atom's unless the density has a maximum there.", "The values leave out spin–orbit coupling."], "caution": "The crystal's structure or ground state is in some doubt; see the notes after the results.", "values": {"mean_charges_e": {"In": 0.1, "Sn": 0.05, "Bi": -0.15}, "charges_of_unlike_sites_e": {"In1": 0.14, "In2": -0.01, "In3": 0.14, "In4": 0.12, "In5": 0.09, "Bi1": -0.04, "Bi2": -0.16, "Bi3": -0.2}, "mean_basin_volumes_Å3": {"In": 26.7, "Sn": 30.4, "Bi": 33.6}}, "structure": {"cell": {"a": 13.604, "b": 12.208, "c": 4.67, "beta": 96.76}, "sites": [["In", "2a", 0, 0, 0], ["In", "2a", 0.13, 0, 0.5405], ["In", "2a", 0.4145, 0, 0.8277], ["In", "4b", 0.1743, 0.2317, 0.7591], ["In", "4b", 0.2924, 0.1244, 0.2554], ["Sn", "2a", 0.7912, 0, 0.1758], ["Bi", "2a", 0.6176, 0, 0.5822], ["Bi", "4b", 0.0273, 0.2978, 0.2099], ["Bi", "4b", 0.3776, 0.3244, 0.6013]], "relaxed_in": "r²SCAN+rVV10", "starting_structure": "a calculated one from the Alexandria database"}, "ground_state": {"method": "r²SCAN+rVV10", "program": "our DFT code", "energy_above_hull_meV_per_atom": 91, "magnetic_order": "none"}, "notes_on_the_results": {"notes": ["The remaining notes are on the crystal's structure and ground state.", "The crystal's relaxation moved far from the starting structure."]}, "run_times": {"this_property": ["Our DFT code, r²SCAN+rVV10 single point with Bader charges (13 atoms, 252 k-points): 22 s on 16 vCPUs (AMD EPYC)."]}}